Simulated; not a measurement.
{"step": "Si2H6* → SiH3SiH2* + H*", "covered_by": "Me-amd*, 4 in the cell, or 2.5 a nm²", "abbreviations": {"Me-amd": "N,N'-dimethylacetamidinate, C4H9N2"}, "face": "Rh(111)", "about": "Part of a network of reactions for the thermal atomic layer deposition of Rh on itself. The slab was cut from the crystal at rev-vdW-DF2's lattice (a = 3.811 Å), and is 6.6 Å thick, with its lowest 50% of atoms held. In rev-vdW-DF2's tests of this slab with Cl, CO and an adatom, a finer k-mesh than the energies' moved an energy of adsorption by up to 0.01 eV (0.6%), a wider cell (where the site was the same) by 0.04 eV (2.1%), and more held layers by 0.06 eV (3.0%), where the percentages are of those energies' mean size. The clean slab has no moment in rev-vdW-DF2, but r²SCAN+rVV10 has a magnetic state that is 3 meV an atom lower, which isn't used.", "method": "Plane-wave PAW DFT in our DFT code. rev-vdW-DF2 made the structures and vibrations, from starts that learned potentials proposed, and r²SCAN+rVV10, optB88-vdW and RPBE are single points on those structures. optB88-vdW is close kin to rev-vdW-DF2, so their agreement shows little. RPBE has no dispersion, so it binds large fragments too weakly, to the slab and to each other. A star marks what is adsorbed. Energies are electronic, with no zero-point energy unless they say so. PET-MAD ran with D3 dispersion. The slab is Rh100, with its lowest 50 atoms held, in a cell of 1.57 nm² by 27.5 Å, with a dipole correction. Its k-mesh is 2×2 shifted for structures and 3×3 for energies, which are extrapolated from a Gaussian smearing of 0.2 eV. Each energy had a search for lower electronic states. rev-vdW-DF2's also tested for a magnet, and the other methods have spin only where it found one. In a bond or a structure the slab's atoms are marked (s) and the layer's (l), and z is from the slab's highest atom under the layer alone. Atoms count as bonded within 1.22 times the sum of their covalent radii plus 0.1 Å, and hollows of different stacking aren't told apart. Wavenumbers are with the slab held still, so by the reduced mass the stretch of a bond to one of its atoms is too low, by up to about half where that atom is much the lighter. The layer is held still too, so the stretch of a heavy atom's bond to one of its light atoms can be several times too low. The layer's copies are spectators, and whatever the equation names is added to them. Every structure has that same count, which stay whole on the slab but are arranged anew, and its energy is taken against the layer alone, as its own search arranged it, which needn't be the lowest way. What is added can squeeze the spectators into the rest of a small cell, which can cost more than on a wide face at this coverage. Only a metal atom that is added, bare or in a complex, may bond to spectators, and not if one of its ligands is their like. Any other bond to one counts as another species, and so as another step. Whether such a layer would form, or last at a process's temperature, isn't tested here. Each reactant and product is at its lowest found, in a cell of its own with the whole layer. But Si2H6* was sought by landing the free molecule, so a lower form may lie behind a barrier. A path may pass through such a form, and the values still count from the given one.", "the_layer_alone_in_rev-vdW-DF2": {"copies_by_their_bonds": {"N to 1 Rh (×2)": 4}}, "search": "The learned potential PET-MAD began 36 scans and 80 guesses with the bonds half made, and refined the lowest. DFT tried 4 of its lowest paths, and a lower one may exist. Moves between sites, of the spectators too, are taken to be faster than the step.", "known_errors": ["Against 15 barriers of small molecules on Ru, Rh, Ir and NiAl, derived from measurements (three are those of functionals that match molecular beams, one of them RPBE), the mean absolute error was 0.41 eV (46% of the mean size) in rev-vdW-DF2, 0.50 (55%) in r²SCAN+rVV10, 0.35 (39%) in optB88-vdW and 0.16 (18%) in RPBE. On average rev-vdW-DF2 put the 7 from the gas 0.56 eV (77%) too low, the 5 splittings on the surface 0.29 eV (31%) too low and the 3 recombinations 0.28 eV (22%) too high. In rev-vdW-DF2, 29 differences between them of over 0.2 eV (0.87 on average) were 58% off, and 86% had the right sign. So rev-vdW-DF2 missed our pass mark (0.2 eV and 25%, with differences under 50% off and 85% right in sign). RPBE met it. Trends between faces are barely tested. No measured case had a halogen, a precursor or a large ligand, or was on Mo or a silicide.", "That check is of clean faces. Among spectators only two values were checked, water's binding among O on Ru and CO's barrier to burning among O on Rh (with 0.44 of a layer, against the measured 0.5), and the mean absolute error was 0.18 eV (20% of the mean size) in rev-vdW-DF2, 0.33 (37%) in r²SCAN+rVV10, 0.18 (21%) in optB88-vdW and 0.27 (30%) in RPBE. These are too few for a pass.", "A lower arrangement may exist. A fragment that is no step's reactant has seldom had such a start.", "Of 161 random states and tops on covered faces, a search twice as long from another seed found one lower by over 0.1 eV for 29 (18%), by 1.12 eV at most, and only a higher one for 25. It found one for 1 of the 2 that had none.", "In 14 random cases with no spin in the narrower cells, VASP's r²SCAN+rVV10 gave the saddles' heights over their two ends within 0.008 eV of this program's on average (1.0% of their mean size), and 0.04 eV at worst."], "outcome": "The top is a saddle that was converged on DFT's forces, with a negative curvature along its mode. DFT relaxations from its two sides gave the structures before and after it. Those could stop at 0.05 eV/Å, so either may be a shelf and no true minimum. The saddle's mode hardly changes the reacting Si–H distance, so it's mainly another motion, such as a turn, a slide or an approach to the slab.", "top_above_the_reactants_eV": {"covered": {"rev-vdW-DF2": 0.2, "r²SCAN+rVV10": 0.14, "optB88-vdW": 0.2, "RPBE": 0.78, "range": "0.64 eV, 194% of their mean size (0.06 eV without RPBE)"}}, "top_above_the_free_molecule_eV": {"covered": {"rev-vdW-DF2": -0.06, "r²SCAN+rVV10": -0.14, "optB88-vdW": -0.18, "RPBE": 0.92, "range": "1.10 eV, 338% of their mean size (0.12 eV without RPBE)", "signs": "differ, but only by RPBE's"}}, "top_above_the_products_eV": {"covered": {"rev-vdW-DF2": 4.5, "r²SCAN+rVV10": 5.29, "optB88-vdW": 3.95, "RPBE": 3.31, "range": "1.98 eV, 46% of their mean size (1.34 eV without RPBE)"}}, "reaction_energy_eV": {"covered": {"rev-vdW-DF2": -4.29, "r²SCAN+rVV10": -5.14, "optB88-vdW": -3.75, "RPBE": -2.53, "range": "2.61 eV, 66% of their mean size (1.39 eV without RPBE)", "signs": "agree"}}, "rates": {"about": "By transition-state theory, at kT/h over the highest in free energy of the top and the two sides, with no tunnelling, diffusion or count of equivalent paths. Where two fragments meet, a constant is per site, and is to be multiplied by both coverages. The adsorbate's atoms vibrate harmonically on a rigid slab, with imaginary modes and those under 50 cm⁻¹ raised to that, which understates the entropy of what is loosely bound. They leave out the layer's own vibrations and the entropy of its arrangements.", "°C": [200, 300, 400], "forward": {"rev-vdW-DF2_zero_point_change_to_the_top_eV": 0.0, "rev-vdW-DF2_prefactor_over_the_top_at_300_°C_per_s": "3.5e+11", "log10_rate_constant_per_s": {"rev-vdW-DF2": [9.3, 9.7, 10.0], "r²SCAN+rVV10": [10.0, 10.3, 10.4], "optB88-vdW": [9.4, 9.8, 10.0], "RPBE": [3.2, 4.6, 5.6], "range": [6.8, 5.7, 4.8], "range_without_RPBE": [0.7, 0.6, 0.4]}}, "backward": {"rev-vdW-DF2_zero_point_change_to_the_top_eV": 0.13, "rev-vdW-DF2_prefactor_over_the_top_at_300_°C_per_s": "4.0e+14", "log10_rate_constant_per_s": {"rev-vdW-DF2": [-34.7, -26.1, -20.0], "r²SCAN+rVV10": [-43.2, -33.0, -25.9], "optB88-vdW": [-28.9, -21.3, -15.9], "RPBE": [-22.1, -15.7, -11.1], "range": [21.1, 17.3, 14.8], "range_without_RPBE": [14.3, 11.7, 10.0]}}, "from_the_gas": {"about": "Of an ideal gas that is trapped at every collision, and then either leaves or takes this step, on 15 sites a nm². It assumes a free way to where the path begins, which may be a ready hole in the layer, so the real chance may be orders of magnitude lower.", "collisions_per_site_and_s_at_10_Pa": [10000.0, 9300.0, 8600.0], "log10_chance_per_collision_if_the_way_in_is_free": {"rev-vdW-DF2": [-3.4, -3.3, -3.2], "r²SCAN+rVV10": [-2.6, -2.6, -2.7], "optB88-vdW": [-2.1, -2.2, -2.3], "RPBE": [-13.9, -12.0, -10.6], "range": [11.8, 9.8, 8.3], "range_without_RPBE": [1.3, 1.1, 0.9]}}}, "in_rev-vdW-DF2": {"apart": {"Si2H6*": "it lies clear of the slab", "H*": "H to 3 Rh", "SiH3SiH2*": "Si to 3 Rh (×2); H to 1 Rh (×3)"}, "along_the_path": {"before": {"eV_against_the_top_on_the_structures_mesh": -0.19, "parting_Si1–H2_Å": 1.49, "bonded": "it lies clear of the slab"}, "top": {"eV_against_the_top_on_the_structures_mesh": 0.0, "parting_Si1–H2_Å": 1.5, "bonded": "it lies clear of the slab"}, "after": {"eV_against_the_top_on_the_structures_mesh": -4.12, "parting_Si1–H2_Å": 3.03, "bonded": "Si to 3 Rh (×2); H to 3 Rh (×2); H to 1 Rh (×2)"}}, "at_the_top": {"bonds_to_the_slab_Å": "none, and the nearest contact is 3.27 Å", "own_bonds_Å": {"Si1–H2": 1.5, "Si1–H3": 1.5, "Si1–H4": 1.5, "Si1–Si5": 2.36, "Si5–H6": 1.49, "Si5–H7": 1.5, "Si5–H8": 1.5}, "bader_charge_e": 0.0, "bader_charges_e": {"Si1": 1.98, "H2": -0.61, "H3": -0.65, "H4": -0.65, "Si5": 1.88, "H6": -0.64, "H7": -0.65, "H8": -0.65}, "work_function_eV": {"the_layer_alone": 3.09, "with_it": 3.2}, "wavenumbers_cm-1": "40 46 70 74 107 157 187 410 413 433 598 599 812 890 907 921 922 927 2114 2135 2139 2145 2149 2154", "to_the_nearest_spectators_Å": ["H6–H(l) 2.74", "Si5–H(l) 2.97", "Si5–H(l) 3.07"], "structure_Å": "Si1 0.00 0.00 4.52; H2 0.25 0.01 3.05; H3 0.52 1.27 5.12; H4 -1.47 -0.04 4.78; Si5 1.02 -1.81 5.64; H6 2.01 -2.52 4.77; H7 0.00 -2.82 6.07; H8 1.74 -1.34 6.86; H(l) 1.94 -5.04 3.69; H(l) 3.64 -0.69 4.80; H(l) -0.51 -3.44 3.54"}}, "notes": ["Some of the clean face's values are from a cell of another width.", "Past the top further bonds part, to give SiH2SiH2* + 2 H*, so the path doesn't end at the equation's products.", "In RPBE the reactant lies above the free molecule at this structure, so barriers and rates from that state mean little there."], "doubts": ["Some of these results are doubtful; see the notes after them."], "notes_on_the_results": {"doubts": ["On PET-MAD 36 of 56 starts of Si2H6* broke up, so it may split where it reaches the slab, as most of those starts put it in a ready hole in the layer. Its state is only the lowest that stayed whole.", "On a rigid slab the saddle has no imaginary mode, so its lowest one is left out of the rates."]}, "run_times": ["a search for a fragment's layers with the learned potential PET-MAD (220 atoms): 6,507 s on 16 vCPUs (AMD EPYC).", "anneals by molecular dynamics, and relaxations with a learned potential, and not DFT (160 atoms): 91 s on one shared H100.", "relaxations with a learned potential, and not DFT (160 atoms): 2 s on one shared H100.", "rev-vdW-DF2 relaxation of a slab in our DFT code, 4 runs (160 atoms): 304 to 665 s each on 16 vCPUs (AMD EPYC).", "rev-vdW-DF2 single point on a slab in our DFT code, with a search for lower electronic states, 3 runs (160 atoms): 78 to 1,406 s each on 16 vCPUs (AMD EPYC).", "a search for a fragment's poses with the learned potential PET-MAD (108 atoms): 312 s on 16 vCPUs (AMD EPYC).", "a search for a fragment's poses among spectators with the learned potential PET-MAD (168 atoms): 1,078 s on 16 vCPUs (AMD EPYC).", "a search for a step's saddles with the learned potential PET-MAD (168 atoms): 7,570 s on 16 vCPUs (Intel Xeon).", "rev-vdW-DF2 search for a saddle and its ends in our DFT code, with the learned potential PET-MAD choosing the steps (168 atoms): 26,226 s on 16 vCPUs (Intel Xeon).", "r²SCAN+rVV10 single point on a slab in our DFT code, with a search for lower electronic states, 2 runs (160 to 168 atoms): 547 to 940 s each on 16 vCPUs (AMD EPYC, Intel Xeon).", "optB88-vdW single point on a slab in our DFT code, with a search for lower electronic states, 2 runs (160 to 168 atoms): 143 to 160 s each on 16 vCPUs (AMD EPYC, Intel Xeon).", "RPBE single point on a slab in our DFT code, with a search for lower electronic states, 2 runs (160 to 168 atoms): 109 to 154 s each on 16 vCPUs (AMD EPYC, Intel Xeon).", "a run of our DFT code that needed more memory (168 atoms): 499 s on 16 vCPUs (Intel Xeon).", "rev-vdW-DF2 single point on a slab in our DFT code, with a search for lower electronic states (168 atoms): 983 s on 32 vCPUs (Intel Xeon).", "rev-vdW-DF2 force constants of an adsorbate by finite differences in our DFT code, 2 runs (168 atoms): 821 to 3,219 s each on 16 vCPUs (AMD EPYC, Intel Xeon)."]}